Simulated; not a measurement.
{"reaction": "ReF6 → ReF5 + F", "what": "Loss of F from rhenium hexafluoride as a radical, in the gas", "about": "Each species is calculated as one uncharged molecule in vacuum, in its lowest form found, whatever its form in a real solid, liquid or vapour. Molecules are chosen to fill series, and some have never been made.", "series": ["Loss of F from MF6 as a radical, in the gas", "Loss of X from ReX6 as a radical, in the gas", "Loss of F from ReFₙ as a radical, in the gas"], "method": {"program": "The DFT code, in Gaussian basis sets, with all electrons and scalar relativity (X2C).", "structures": "Shapes, conformers and spins were searched with the learned potential OrbMol-v2. The lowest few of each spin were then relaxed in PBE0-D3(BJ), which also gave the harmonic vibrations. That used x2c-TZVPPall on C and H, and the energies' basis on other atoms.", "energies": "Single points on those structures, each with a search for lower electronic states, in x2c-TZVPPall (quadruple zeta from K on) with added diffuse functions, and with no counterpoise correction. Open shells are unrestricted, and so is a singlet where that lowers it. Each species has the spin that is lowest in ωB97M-V, which is the main method. ωB97M(2) is a double hybrid. Its second-order term can fail badly for a partly filled d shell, above all in the first row.", "CCSD(T)": "On restricted Hartree–Fock orbitals, in x2c-TZVPPall, plus MP2's change on going to x2c-QZVPPall with added diffuse functions. Hf to Hg instead have cc-pwCVTZ-PP and cc-pwCVQZ-PP, with core potentials. The valence is correlated, with any shells just under it, and the rest is frozen. It isn't extrapolated to a complete basis.", "thermal_terms": "An ideal gas at 1 bar, of rigid rotors with PBE0-D3(BJ)'s unscaled harmonic vibrations. The entropy of modes under about 100 cm⁻¹ is damped by Grimme's formula. Only one conformer counts, so entropies and free energies of floppy molecules are rough. All the methods share these terms, and the spin–orbit shift.", "charges_and_bond_orders": "Intrinsic charges and spin populations come from the DFT code's own form of intrinsic atomic orbitals, and bond orders are Wiberg–Mayer indices in similar orbitals.", "spin_orbit_coupling": "Its shift is that of self-consistent two-component PBE0, in a triple-zeta basis with spin–orbit core potentials on heavy atoms. A light degenerate radical has its first-order lowering instead, and a free F, Cl or Br atom has its hydride's shift plus that lowering (an atom's from the DFT code's built-in PBE atom)."}, "check_against_measurements": "On 30 measured transition metals' bond enthalpies (nearly all to F, Cl or methyl, and none of them to Zr or Hf), ωB97M-V is off by a mean of 18 kJ/mol (4.8%), and passes the marks that were set beforehand. Its changes between like molecules are 23% off, and 47 of the 49 clear ones have the right sign. The other methods' mean errors are PBE0-D3(BJ) 3.7%, r²SCAN-D4 6.2%, ωB97M(2) 5.3%, CCSD(T) 3.8% on 25. CCSD(T)'s leaves out 1 case with a free Cu atom or opposed spins, withheld by a rule made after this check showed that such values can be far off.", "check_of_the_search": "Of 139 random reactions that were searched again, with 2.5 times the effort and other random starts, 0 of 263 species and 2 of 32 saddles came out over 4 kJ/mol lower. The largest fall in a barrier was 41 kJ/mol (13%). The reaction enthalpies moved by a mean of 0.1 kJ/mol (0.04%). That leaves out 1 whose repeat hadn't ended.", "doubts": ["Some of these results are doubtful; see the notes after them."], "products_less_reactants": {"enthalpy_at_298_K_kJ_per_mol": {"ωB97M-V": 367.3, "PBE0-D3(BJ)": 375.4, "r²SCAN-D4": 427.9, "ωB97M(2)": 384.2, "CCSD(T)": 372.5}, "agreement": "The 5 values agree on its sign. They span 61 kJ/mol, or 17% of ωB97M-V's.", "its_parts_kJ_per_mol": {"ωB97M-V electronic energy": 365.2, "spin–orbit shift": 3.9, "PBE0-D3(BJ) zero-point energy": -5.3, "heating to 298 K": 3.5}, "PBE0-D3(BJ)_entropy_at_298_K_J_per_mol_K": 150, "ωB97M-V_Gibbs_energy_at_1_bar_kJ_per_mol": {"298 K": 323, "500 K": 292, "700 K": 263}, "D3(BJ)_dispersion's_part_of_PBE0's_value_kJ_per_mol": 1.6}, "the_broken_bond_in_PBE0-D3(BJ)": {"ligand": "F", "distances_Å": {"Re–F": 1.828}, "bond_order": 0.79, "relaxed_force_constant_N_per_m": 263, "ligand's_intrinsic_charge_e": -0.41, "ligand's_Bader_charge_e": -0.56, "electronic_energy_to_part_the_unrelaxed_fragments_kJ_per_mol": 427, "their_relaxation_afterwards_kJ_per_mol": {"the rest": -53, "the ligand": 0}}, "ceilings_on_the_rate": {"method": "A rough ceiling, as no path was searched: the equilibrium constant, times the rate at which the two products would rejoin if every collision of hard spheres 5 Å across did so, and at most kT/h. A barrier to rejoining, a change of spin or the need to line up makes the real rate lower, perhaps by powers of ten. It's the forward rate alone, in the high-pressure limit, so a small molecule at a reactor's pressure can be far slower, and a surface far faster. The rates aren't checked against measurements, and an error of 10 kJ/mol changes one 8-fold at 300 °C. The methods share their entropies, whose error can be tenfold too, and isn't in the spread.", "200 °C": {"log10_of_the_rate_per_s": {"ωB97M-V": -22.8, "PBE0-D3(BJ)": -23.7, "r²SCAN-D4": -29.5, "ωB97M(2)": -24.6, "CCSD(T)": -23.3}, "spread_across_methods_in_powers_of_ten": 6.7, "in_ωB97M-V": {"set_by": "the products' parting", "ΔH_kJ_per_mol": 367, "log10_of_the_prefactor_of_exp(−ΔH/RT)_per_s": 17.8}}, "300 °C": {"log10_of_the_rate_per_s": {"ωB97M-V": -15.7, "PBE0-D3(BJ)": -16.5, "r²SCAN-D4": -21.3, "ωB97M(2)": -17.3, "CCSD(T)": -16.2}, "spread_across_methods_in_powers_of_ten": 5.5, "in_ωB97M-V": {"set_by": "the products' parting", "ΔH_kJ_per_mol": 367, "log10_of_the_prefactor_of_exp(−ΔH/RT)_per_s": 17.7}}, "400 °C": {"log10_of_the_rate_per_s": {"ωB97M-V": -10.8, "PBE0-D3(BJ)": -11.4, "r²SCAN-D4": -15.5, "ωB97M(2)": -12.1, "CCSD(T)": -11.2}, "spread_across_methods_in_powers_of_ten": 4.7, "in_ωB97M-V": {"set_by": "the products' parting", "ΔH_kJ_per_mol": 367, "log10_of_the_prefactor_of_exp(−ΔH/RT)_per_s": 17.7}}}, "species": [{"species": "ReF6", "name": "rhenium hexafluoride", "formula": "F6Re", "spin": "doublet", "⟨S²⟩_in_ωB97M-V": 0.752, "starts_relaxed": {"by the learned potential": 16, "by DFT, until clearly higher": 5}, "in_PBE0-D3(BJ)": {"bonds_to_the_centre": [{"ligand": "F", "count": 6, "distances_Å": {"Re–F": 1.828}, "bond_order": 0.79, "relaxed_force_constant_N_per_m": 263, "ligand's_intrinsic_charge_e": -0.41}], "angles_degrees": {"F–Re–F": [88, 92, 180]}, "centre's_charge_e": {"intrinsic": 2.47, "Bader": 3.33}, "centre's_intrinsic_spin_population": 0.77, "dipole_moment_D": 0.0, "highest_filled_level_eV": -8.78, "orbital_gap_eV": 2.84, "zero_point_energy_kJ_per_mol": 34.8, "entropy_at_298_K_J_per_mol_K": 370, "strongest_harmonic_infrared_bands_[cm⁻¹,km/mol]": [[154, 14], [262, 24], [276, 39], [716, 248], [731, 510]], "atoms_Å": "Re 0.000 0.000 0.000; F -1.253 -1.287 -0.339; F 1.239 -0.848 -1.042; F 1.253 1.287 0.339; F -1.240 0.847 1.042; F 0.576 -1.017 1.405; F -0.576 1.016 -1.406"}}, {"species": "ReF5", "name": "rhenium pentafluoride", "formula": "F5Re", "spin": "triplet", "⟨S²⟩_in_ωB97M-V": 2.006, "spins_tried": ["singlet", "triplet"], "electronic_energies_of_other_low_spins_over_this_one_kJ_per_mol": {"broken-symmetry singlet (a mixture of spins, with ⟨S²⟩ = 1.00 in ωB97M-V)": {"ωB97M-V": 35.3, "PBE0-D3(BJ)": 35.7, "r²SCAN-D4": 34.3, "ωB97M(2)": 33.7}}, "starts_relaxed": {"by the learned potential": 22, "by DFT, until clearly higher": 10}, "in_PBE0-D3(BJ)": {"bonds_to_the_centre": [{"ligand": "F", "count": 3, "distances_Å": {"Re–F": 1.805}, "bond_order": 0.87, "relaxed_force_constant_N_per_m": 571, "ligand's_intrinsic_charge_e": -0.4}, {"ligand": "F", "count": 2, "distances_Å": {"Re–F": 1.891}, "bond_order": 0.67, "relaxed_force_constant_N_per_m": 446, "ligand's_intrinsic_charge_e": -0.53}], "angles_degrees": {"F–Re–F": [90, 120, 180]}, "centre's_charge_e": {"intrinsic": 2.25, "Bader": 2.9}, "centre's_intrinsic_spin_population": 1.6, "dipole_moment_D": 0.0, "highest_filled_level_eV": -8.24, "orbital_gap_eV": 4.25, "zero_point_energy_kJ_per_mol": 29.5, "entropy_at_298_K_J_per_mol_K": 361, "strongest_harmonic_infrared_bands_[cm⁻¹,km/mol]": [[159, 2], [223, 45], [661, 269], [761, 267]], "atoms_Å": "Re 0.000 0.000 0.000; F 0.193 1.179 -1.353; F 1.848 -0.393 -0.081; F -1.849 0.394 0.080; F -0.383 -1.727 -0.356; F 0.192 0.550 1.708"}}, {"species": "F", "name": "fluorine atom", "formula": "F", "smiles": "[F]", "spin": "doublet", "⟨S²⟩_in_ωB97M-V": 0.752}], "notes_on_the_results": {"doubts": ["ReF6 has a degenerate ground state, whose spin–orbit lowering (about 17 kJ/mol to first order) is treated only roughly, and may be missed in part or wholly. Every method shares that error."]}, "run_times": ["search over shapes, conformers and spins, with the learned potential OrbMol-v2, 2 runs (6 to 7 atoms): 26 to 27 s each on 4 vCPUs (AMD EPYC).", "PBE0-D3(BJ) relaxations and vibrations, in the DFT code, 3 runs (1 to 7 atoms): 4 to 5,466 s each on 4 vCPUs (AMD EPYC).", "single points in four functionals, with PBE0's charges and bond orders, in the DFT code, 4 runs (1 to 7 atoms): 3 to 748 s each on 4 vCPUs (AMD EPYC).", "PBE0 single points without and with spin–orbit coupling, in the DFT code, 3 runs (2 to 7 atoms): 3 to 111 s each on 4 vCPUs (AMD EPYC).", "CCSD(T) in a triple-zeta basis, and MP2 in a quadruple-zeta one, in the DFT code, 2 runs (6 to 7 atoms): 337 to 2,164 s each on 16 vCPUs (AMD EPYC).", "CCSD(T) in a triple-zeta basis, and MP2 in a quadruple-zeta one, in the DFT code (1 atoms): 4 s on 4 vCPUs (AMD EPYC).", "PBE0-D3(BJ) single points of the two unrelaxed fragments, in the DFT code (6 atoms): 25 s on 4 vCPUs (AMD EPYC)."]}